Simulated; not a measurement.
{"formula": "V3Rh3Ir2", "space_group": "Immm", "property": "Bader charges", "method": {"name": "r²SCAN, with Bader's analysis of the density", "program": "our DFT code", "known_error": "In our tests on over 100 crystals, our DFT code's and VASP's mean charges of an element differed by 0.01 e in the median, and by about 0.3 e at most, in perchlorates, where our DFT code's match a calculation with all the electrons."}, "notes": ["Sites are numbered by element in the order of the structure's list, and are given only where an element's atoms differ by 0.05 e or more.", "A Bader charge is not an oxidation state: in a salt it's usually smaller, and in an alloy it also counts how the atoms share the space.", "Our own script averages the atoms' charges, and gives any maximum of the density on a bond between two like atoms of a non-metal or metalloid to those atoms.", "Electrons between the atoms, as in an electride, count as an atom's unless the density has a maximum there.", "The values leave out spin–orbit coupling.", "The remaining notes are on the crystal's structure and ground state.", "r²SCAN can give a metal moments that are too large, or that the real one lacks, and can choose the wrong order."], "caution": "The crystal's structure or ground state is in some doubt; see the notes after the results.", "structure": {"cell": {"a": 3.68, "b": 3.893, "c": 15.357}, "sites": [["V", "2a", 0, 0, 0], ["V", "4j", 0.5, 0, 0.3669], ["Rh", "2c", 0.5, 0.5, 0], ["Rh", "4j", 0.5, 0, 0.1212], ["Ir", "4i", 0, 0, 0.2541]], "relaxed_in": "r²SCAN", "starting_structure": "a calculated one from the Alexandria database"}, "values": {"mean_charges_e": {"V": 1.2, "Rh": -0.76, "Ir": -0.65}, "charges_of_unlike_sites_e": {"V1": 1.1, "V2": 1.24, "Rh1": -0.94, "Rh2": -0.67}, "mean_basin_volumes_Å3": {"V": 9.5, "Rh": 16.4, "Ir": 16.1}}, "ground_state": {"method": "r²SCAN", "program": "our DFT code", "energy_above_hull_meV_per_atom": 87, "magnetic_order": "ferromagnetic", "kind_of_order_is_decided_in_this_method": false}, "notes_on_the_results": {"notes": ["The remaining notes are on the crystal's structure and ground state.", "The magnetic order is undecided, since the lowest states are too close to rank with confidence."]}, "run_times": {"this_property": ["Our DFT code, r²SCAN single point with Bader charges (8 atoms, 1,024 k-points, spin-polarised): 41 s on 16 vCPUs (AMD EPYC)."]}}